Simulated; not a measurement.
{"formula": "Ba2CaOsN4", "space_group": "Pmmn", "property": "relaxed structure and formation energy", "method": {"name": "r²SCAN", "program": "dft", "known_error": "On compounds other than oxides and halides in our tests, it missed measured formation enthalpies by 0.06 eV per atom and volumes by 1.6% on average. Its competing phases and elements may have used any of our builds. Put on one zero, their energies agreed within 0.13 meV per atom in nine of ten, but about one magnetic run in fifty ended in another state."}, "notes": ["A learned potential took the relaxation's first steps, and DFT finished it. No distortion of lower symmetry was looked for, except any that an order of spins or orbitals brings, so the crystal may be unstable against one.", "The values with spin–orbit coupling rest on a further run, with no atom moved. All the others leave it out.", "The hull is built from a list of measured and predicted phases of these elements, in the same method. Most of those were relaxed by a learned potential and then loosely by DFT, which in a few left the potential's cell as it was.", "In our tests the cohesive energies of 22 transition metals missed by 0.4 eV per atom on average, and a compound carries its elements' errors in proportion.", "A label such as N1 counts that element's sites, in the structure's order.", "The formation energy is relative to bcc Ba, fcc Ca, hcp Os and N₂ molecules.", "Our list of phases has no other structure of this formula, so none was compared."], "caution": "Some of these results are doubtful; see the notes after them.", "values": {"formation_energy_eV_per_atom": -0.695, "energy_above_hull_meV_per_atom": 49, "cohesive_energy_eV_per_atom": 4.87, "band_gap_eV": 0.33, "gap_is_direct": false, "least_direct_gap_eV": 0.39, "density_g_per_cm3": 6.12, "volume_Å3_per_atom": 19.02, "magnetic_order": "none", "formation_energy_with_spin_orbit_eV_per_atom": -0.697, "band_gap_with_spin_orbit_eV": 0.37, "least_direct_gap_with_spin_orbit_eV": 0.42, "dimensions_of_bonding": 3, "is_polar": false, "nearest_neighbours_Å": {"Os–N": 1.79, "Ca–N": 2.25, "Ba–N": 2.81}, "neighbours": {"Ba": "7 N at 2.81 to 3.14 Å [1 more N at 3.75 Å]", "Ca": "4 N (2 at 2.25 and 2 at 2.45 Å) [CaN₄, with angles of 97, 102 and 144°]", "Os": "4 N (2 at 1.79 and 2 at 1.94 Å) [OsN₄ tetrahedron, angles 87 to 121°]", "N1": "1 Os at 1.79 Å, 1 Ca at 2.45 Å and 3 Ba (1 at 2.81 and 2 at 3.14 Å)", "N2": "1 Os at 1.94 Å, 1 Ca at 2.25 Å and 4 Ba (2 at 2.82 and 2 at 2.90 Å)"}, "shortest_distances_of_other_pairs_Å": {"Ba–Ca": 3.49, "Ba–Os": 3.5, "Ba–Ba": 3.71, "Ca–Os": 3.89}, "lowest_mixture_of_other_formulas": [{"formula": "Ba2OsN4", "space_group": "C2/m", "share_of_atoms": 0.292, "formation_energy_eV_per_atom": -0.68, "structure_is_from": "our own calculations"}, {"formula": "Ba3OsN3", "space_group": "P6_3/m", "share_of_atoms": 0.292, "formation_energy_eV_per_atom": -0.702, "structure_is_from": "the Materials Project"}, {"formula": "Ca3OsN3", "space_group": "Cmcm", "share_of_atoms": 0.292, "formation_energy_eV_per_atom": -0.879, "structure_is_from": "OQMD"}, {"formula": "BaN2", "space_group": "C2/c", "share_of_atoms": 0.125, "formation_energy_eV_per_atom": -0.68, "structure_is_from": "the Materials Project"}], "energy_above_that_mixture_meV_per_atom": 49}, "structure": {"origin_choice": 2, "cell": {"a": 6.028, "b": 7.776, "c": 6.492}, "sites": [["Ba", "4e", 0.25, 0.0117, 0.2234], ["Ca", "2a", 0.25, 0.25, 0.7676], ["Os", "2b", 0.25, 0.75, 0.7853], ["N", "4e", 0.25, 0.5501, 0.6501], ["N", "4f", 0.5297, 0.25, 0.9976]], "relaxed_in": "r²SCAN", "before_relaxation": {"source": "a calculated one from the Alexandria database", "space_group": "Pmmn", "origin_choice": 2, "cell": {"a": 6.086, "b": 7.831, "c": 6.561}, "sites": [["Ba", "4e", 0.25, 0.0109, 0.2264], ["Ca", "2a", 0.25, 0.25, 0.7697], ["Os", "2b", 0.25, 0.75, 0.787], ["N", "4e", 0.25, 0.5493, 0.6506], ["N", "4f", 0.5283, 0.25, 0.9995]]}}, "notes_on_the_results": {"notes": ["With a gap as narrow as this crystal's, r²SCAN can put the wrong valley lowest, as it does in Ge.", "Through its 7 N, Ba shares edges with 6 Ba, 3 Ca and 3 Os, and corners with 6 Ba, 1 Ca and 1 Os. Through its 4 N, Ca shares edges with 6 Ba, and corners with 2 Ba and 4 Os. Through its 4 N, Os shares edges with 6 Ba, and corners with 2 Ba and 4 Ca.", "No lower state came from starting with parallel or opposed spins. The first, coarse run had moments, which died in the relaxation.", "The band gap is indirect, from a point near k = (0.5, 0.5, 0.33) to a point near k = (0.17, 0, 0). The least direct gap lies at a point near k = (0.41, 0.33, 0.47). Here k is in the reciprocal axes of the conventional cell.", "In r²SCAN, a gap as narrow as this crystal's is often half the real one, or less."]}, "run_times": {"relaxation_and_ground_state": ["The learned potential PET-MAD, first guess at the structure, which DFT may not use (16 atoms): 14 s on 4 vCPUs (AMD EPYC).", "r²SCAN single point, 9 runs (16 atoms): from 11 s (48 k-points, light settings) to 34 s (144 k-points) on 4 vCPUs (Intel Xeon), summing to 3.1 min.", "r²SCAN single point, 5 runs (32 atoms, 24 k-points, spin-polarised, light settings): 16 to 26 s each on 16 vCPUs (Intel Xeon), summing to 1.7 min.", "r²SCAN relaxation, 2 runs (16 atoms, 120 k-points, spin-polarised, 8 steps): 57 to 58 s each on 16 vCPUs (Intel Xeon).", "r²SCAN single point with band energies, 2 runs (16 atoms, 72 k-points): 11 s (bands at 38 k-points) and 18 s (bands at 97 k-points) on 16 vCPUs (Intel Xeon).", "r²SCAN single point with band energies (16 atoms, 72 k-points, bands at 15 k-points): 14 s on 4 vCPUs (Intel Xeon).", "r²SCAN+SOC single point with band energies (16 atoms, 48 k-points, bands at 16 k-points): 25 s on 16 vCPUs (Intel Xeon).", "Together these used 86 vCPU-minutes."]}}